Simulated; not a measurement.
{"reaction": "InH2(CF3) → InH + CHF3", "what": "Reductive elimination of H–CF3 from dihydrido(trifluoromethyl)indium, in the gas", "ligands": {"CF3": "trifluoromethyl"}, "about": "Each species is calculated as one uncharged molecule in vacuum, in its lowest form found, whatever its form in a real solid, liquid or vapour. Molecules are chosen to fill series, and some have never been made.", "series": ["Reductive elimination of H–CF3 from MH2(CF3), in the gas", "Reductive elimination of H–X from InH2X, in the gas"], "method": {"program": "The DFT code, in Gaussian basis sets, with all electrons and scalar relativity (X2C).", "structures": "Shapes, conformers and spins were searched with the learned potential OrbMol-v2. The lowest few of each spin were then relaxed in PBE0-D3(BJ), which also gave the harmonic vibrations. That used x2c-TZVPPall on C and H, and the energies' basis on other atoms.", "energies": "Single points on those structures, each with a search for lower electronic states, in x2c-TZVPPall (quadruple zeta from K on) with added diffuse functions, and with no counterpoise correction. Open shells are unrestricted, and so is a singlet where that lowers it. Each species has the spin that is lowest in ωB97M-V, which is the main method. ωB97M(2) is a double hybrid.", "CCSD(T)": "On restricted Hartree–Fock orbitals, in x2c-TZVPPall, plus MP2's change on going to x2c-QZVPPall with added diffuse functions. Hf to Hg instead have cc-pwCVTZ-PP and cc-pwCVQZ-PP, with core potentials. The valence is correlated, with any shells just under it, and the rest is frozen. It isn't extrapolated to a complete basis.", "thermal_terms": "An ideal gas at 1 bar, of rigid rotors with PBE0-D3(BJ)'s unscaled harmonic vibrations. The entropy of modes under about 100 cm⁻¹ is damped by Grimme's formula. Only one conformer counts, so entropies and free energies of floppy molecules are rough. All the methods share these terms, and the spin–orbit shift.", "charges_and_bond_orders": "Intrinsic charges and spin populations come from the DFT code's own form of intrinsic atomic orbitals, and bond orders are Wiberg–Mayer indices in similar orbitals.", "spin_orbit_coupling": "Its shift is that of self-consistent two-component PBE0, in a triple-zeta basis with spin–orbit core potentials on heavy atoms. A light degenerate radical has its first-order lowering instead, and a free F, Cl or Br atom has its hydride's shift plus that lowering (an atom's from the DFT code's built-in PBE atom)."}, "check_against_measurements": "This reaction counts as unchecked, as the check had too few cases like it. On 16 measured enthalpies of reductive elimination (of H2, CH4, SiH4 or a halogen, mostly from groups 13 and 14), ωB97M-V is off by a mean of 11 kJ/mol (3.7%), and passes the marks that were set beforehand.", "check_of_the_search": "Of 139 random reactions that were searched again, with 2.5 times the effort and other random starts, 0 of 263 species and 2 of 32 saddles came out over 4 kJ/mol lower. The largest fall in a barrier was 41 kJ/mol (13%). The reaction enthalpies moved by a mean of 0.1 kJ/mol (0.04%). That leaves out 1 whose repeat hadn't ended.", "products_less_reactants": {"enthalpy_at_298_K_kJ_per_mol": {"ωB97M-V": -24.7, "PBE0-D3(BJ)": -31.6, "r²SCAN-D4": -21.2, "ωB97M(2)": -32.8, "CCSD(T)": -46.6}, "agreement": "The 5 values agree on its sign. They span 25 kJ/mol, or 103% of ωB97M-V's.", "its_parts_kJ_per_mol": {"ωB97M-V electronic energy": -35.4, "spin–orbit shift": 0.2, "PBE0-D3(BJ) zero-point energy": 10.8, "heating to 298 K": -0.2}, "PBE0-D3(BJ)_entropy_at_298_K_J_per_mol_K": 117, "ωB97M-V_Gibbs_energy_at_1_bar_kJ_per_mol": {"298 K": -60, "500 K": -84, "700 K": -106}, "D3(BJ)_dispersion's_part_of_PBE0's_value_kJ_per_mol": 4.3}, "barrier": {"path": "One step, in the reactant's spin, in which a hydrogen moves from the centre to the ligand, which leaves. No other mechanism was searched, and one may be faster.", "search": "It's the lowest found in 16 tries with the learned potential OrbMol-v2, refined in PBE0-D3(BJ). It was followed downhill to both sides in PBE0-D3(BJ) too.", "check_against_measurements": "This reaction counts as unchecked, as the check had too few cases like it. A check on 9 measured activation energies (of β-hydride elimination from alkyls of B, Al and Ga, and of the decay of SiH4, Si2H6 and GeH4) missed its marks, as only 5 gave a saddle in PBE0. With ωB97M-V added for such saddles, 9 of the same cases give one, and ωB97M-V is off by a mean of 10 kJ/mol (6.3%), and most on Si2H6, whose saddle lies under its products. Its changes between like molecules are 83% off, and too few are clear for a verdict.", "from_the_separate_reactants_to_the_saddle_without_tunnelling": {"enthalpy_at_298_K_kJ_per_mol": {"ωB97M-V": 233.1, "PBE0-D3(BJ)": 208.8, "r²SCAN-D4": 193.0, "ωB97M(2)": 231.6, "CCSD(T)": 209.2}, "agreement": "The 5 values agree on its sign. They span 40 kJ/mol, or 17% of ωB97M-V's.", "its_parts_kJ_per_mol": {"ωB97M-V electronic energy": 236.8, "spin–orbit shift": 0.0, "PBE0-D3(BJ) zero-point energy": -3.5, "heating to 298 K": -0.3}, "PBE0-D3(BJ)_entropy_at_298_K_J_per_mol_K": 11, "ωB97M-V_Gibbs_energy_at_1_bar_kJ_per_mol": {"298 K": 230, "500 K": 228, "700 K": 227}, "D3(BJ)_dispersion's_part_of_PBE0's_value_kJ_per_mol": -0.6}, "saddle_in_PBE0-D3(BJ)": {"imaginary_wavenumber_cm⁻¹": 1045, "breaking": [{"bond": "In–H", "length_Å": 1.698, "order": 0.77}, {"bond": "In–C", "length_Å": 2.661, "order": 0.64}], "forming": [{"bond": "C–H", "length_Å": 1.898, "order": 0.14}], "moving_hydrogen's_intrinsic_charge_e": 0.01, "centre's_intrinsic_charge_e": 0.41, "atoms_Å": "In 0.000 0.000 0.000; H 0.070 -1.546 -0.728; H 1.030 1.103 0.778; F 3.112 -1.046 0.734; C 2.628 0.159 0.383; F 3.329 1.066 1.083; F 2.944 0.353 -0.922"}}, "rates": {"method": "Transition-state theory for this one path, with no tunnelling or recrossing. It's capped where the step or its reverse would outrun the collisions of hard spheres 5 Å across. It's the forward rate alone, in the high-pressure limit, so a small molecule at a reactor's pressure can be far slower, and a surface far faster. The rates aren't checked against measurements, and an error of 10 kJ/mol changes one 8-fold at 300 °C. The methods share their entropies, whose error can be tenfold too, and isn't in the spread.", "200 °C": {"log10_of_the_rate_per_s": {"ωB97M-V": -12.2, "PBE0-D3(BJ)": -9.5, "r²SCAN-D4": -7.8, "ωB97M(2)": -12.1, "CCSD(T)": -9.6}, "spread_across_methods_in_powers_of_ten": 4.4, "in_ωB97M-V": {"set_by": "the saddle", "ΔH_kJ_per_mol": 232, "log10_of_the_prefactor_of_exp(−ΔH/RT)_per_s": 13.4}}, "300 °C": {"log10_of_the_rate_per_s": {"ωB97M-V": -7.7, "PBE0-D3(BJ)": -5.5, "r²SCAN-D4": -4.0, "ωB97M(2)": -7.6, "CCSD(T)": -5.5}, "spread_across_methods_in_powers_of_ten": 3.6, "in_ωB97M-V": {"set_by": "the saddle", "ΔH_kJ_per_mol": 231, "log10_of_the_prefactor_of_exp(−ΔH/RT)_per_s": 13.4}}, "400 °C": {"log10_of_the_rate_per_s": {"ωB97M-V": -4.5, "PBE0-D3(BJ)": -2.6, "r²SCAN-D4": -1.4, "ωB97M(2)": -4.4, "CCSD(T)": -2.6}, "spread_across_methods_in_powers_of_ten": 3.1, "in_ωB97M-V": {"set_by": "the saddle", "ΔH_kJ_per_mol": 231, "log10_of_the_prefactor_of_exp(−ΔH/RT)_per_s": 13.4}}}, "species": [{"species": "InH2(CF3)", "name": "dihydrido(trifluoromethyl)indium", "formula": "CH2F3In", "spin": "singlet", "starts_relaxed": {"by the learned potential": 24, "by DFT, until clearly higher": 4}, "in_PBE0-D3(BJ)": {"bonds_to_the_centre": [{"ligand": "H", "count": 2, "distances_Å": {"In–H": 1.714}, "bond_order": 0.93, "relaxed_force_constant_N_per_m": 197, "ligand's_intrinsic_charge_e": -0.17}, {"ligand": "CF3", "count": 1, "distances_Å": {"In–C": 2.229}, "bond_order": 0.76, "relaxed_force_constant_N_per_m": 165, "ligand's_intrinsic_charge_e": -0.34}], "angles_degrees": {"C–In–H": [116], "H–In–H": [128]}, "centre's_charge_e": {"intrinsic": 0.68, "Bader": 1.19}, "dipole_moment_D": 2.66, "highest_filled_level_eV": -8.18, "orbital_gap_eV": 5.86, "zero_point_energy_kJ_per_mol": 64.6, "entropy_at_298_K_J_per_mol_K": 350, "strongest_harmonic_infrared_bands_[cm⁻¹,km/mol]": [[569, 182], [1072, 228], [1095, 195], [1156, 249], [1857, 245]], "atoms_Å": "In 0.000 0.000 0.000; H -0.865 -1.456 0.262; H -0.595 1.482 -0.623; F 2.752 -1.227 0.338; C 2.156 -0.037 0.566; F 2.306 0.212 1.891; F 2.907 0.885 -0.073"}}, {"species": "InH", "name": "indium monohydride", "formula": "HIn", "spin": "singlet", "spins_tried": ["singlet", "triplet"], "starts_relaxed": {"by the learned potential": 14, "by DFT, until clearly higher": 2}, "in_PBE0-D3(BJ)": {"bonds_to_the_centre": [{"ligand": "H", "count": 1, "distances_Å": {"In–H": 1.851}, "bond_order": 0.94, "relaxed_force_constant_N_per_m": 124, "ligand's_intrinsic_charge_e": -0.24}], "centre's_charge_e": {"intrinsic": 0.24, "Bader": 0.5}, "dipole_moment_D": 0.8, "highest_filled_level_eV": -5.7, "orbital_gap_eV": 3.95, "zero_point_energy_kJ_per_mol": 8.7, "entropy_at_298_K_J_per_mol_K": 208, "strongest_harmonic_infrared_bands_[cm⁻¹,km/mol]": [[1454, 933]], "atoms_Å": "In 0.000 0.000 0.000; H -0.971 0.899 1.295"}}, {"species": "CHF3", "name": "trifluoromethane", "formula": "CHF3", "smiles": "FC(F)F", "spin": "singlet"}], "run_times": ["search over shapes, conformers and spins, with the learned potential OrbMol-v2, 3 runs (2 to 7 atoms): 8 to 27 s each on 4 vCPUs (AMD EPYC).", "PBE0-D3(BJ) relaxations and vibrations, in the DFT code, 3 runs (2 to 7 atoms): 30 to 313 s each on 4 vCPUs (AMD EPYC).", "single points in four functionals, with PBE0's charges and bond orders, in the DFT code, 4 runs (2 to 7 atoms): 29 to 82 s each on 4 vCPUs (AMD EPYC).", "PBE0 single points without and with spin–orbit coupling, in the DFT code, 4 runs (2 to 7 atoms): 4 to 9 s each on 4 vCPUs (AMD EPYC).", "CCSD(T) in a triple-zeta basis, and MP2 in a quadruple-zeta one, in the DFT code, 2 runs (7 atoms): 38 to 42 s each on 8 vCPUs (AMD EPYC).", "CCSD(T) in a triple-zeta basis, and MP2 in a quadruple-zeta one, in the DFT code, 2 runs (2 to 5 atoms): 6 to 17 s each on 4 vCPUs (AMD EPYC).", "search for the saddle point, with the learned potential OrbMol-v2 (7 atoms): 103 s on 4 vCPUs (AMD EPYC).", "PBE0-D3(BJ) saddle search and vibrations, in the DFT code (7 atoms): 384 s on 4 vCPUs (AMD EPYC)."]}